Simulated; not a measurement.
{"formula": "Pt2ZnAl", "space_group": "P4/mmm", "property": "optical response and colour of a metal", "method": {"name": "r²SCAN", "program": "dft", "known_error": "In our tests on 21 metals, its reflectance near 633 nm missed the measured one by 4 percentage points in the median, but by 19 to 28 in copper, TiN and AuAl₂, and in an earlier test by 38 in VN."}, "notes": ["The spectrum is that of independent particles, without local fields or spin–orbit coupling. The free electrons' damping isn't calculated, but taken as 0.1 eV. The transitions between bands are smeared by 0.1 eV, and their lifetimes, which would smooth peaks and dips, are left out.", "A reflectance is a flat surface's at normal incidence, and the colour is that of its mirror reflection in daylight. They and ε are means over polarisations. The film is free-standing and has that mean ε, and the sunlight is AM1.5G. The sphere is far smaller than the wavelength, and a value for a range is a mean over photon energy. The dip is the lowest clear local minimum from 390 to 750 nm, and its place is only rough.", "The lowest plasmon is taken as the first energy at which ε₁ rises through zero with an ε₂ under 2, or under 5 if that zero is sharp. The strongest peak of energy loss can lie far higher. Over 8 eV ε₁ often grazes zero, so the plasmon can be many eV wide, and another zero could have counted. Its energy hasn't been tested against measurement."], "caution": "The crystal's structure or ground state is in some doubt; see the notes after the results.", "structure": {"cell": {"a": 4.004, "c": 3.548}, "sites": [["Pt", "2e", 0, 0.5, 0.5], ["Zn", "1a", 0, 0, 0], ["Al", "1c", 0.5, 0.5, 0]], "relaxed_in": "r²SCAN", "starting_structure": "a calculated one from the Alexandria database"}, "values": {"unscreened_plasma_energy_of_free_electrons_eV": 7.47, "least_unscreened_plasma_energy_over_polarisations_eV": 6.18, "polarisation_of_plasmon_and_onset": "along c", "lowest_plasmon_eV": 18.15, "interband_onset_eV": null, "reflectance_percent": {"450 nm": 43, "550 nm": 48, "633 nm": 57, "650 nm": 58}, "permittivity_at_633_nm": {"ε1": -4.2, "ε2": 9.2}, "dip_in_reflectance": {"wavelength_nm": 490, "reflectance_percent": 40}, "interband_ε2": {"0.5 eV": 11, "0.75 eV": 11, "1 eV": 12, "1.25 eV": 11, "1.5 eV": 10, "2 eV": 8.4, "3 eV": 13, "5 eV": 5.9}, "plasmonic_quality_−ε1/ε2_at_633_nm": 0.45, "colour_CIELAB": {"L*": 75, "a*": 8, "b*": 7, "C*": 10}, "sunlight_absorbed_by_an_opaque_piece_percent": 37, "daylight_through_a_10_nm_film_percent": 43, "width_of_hyperbolic_range_eV": 0.0, "absorption_of_a_small_sphere_in_water_um2_per_um3": {"400 to 700 nm": 19, "700 to 1350 nm": 6.5}, "mean_interband_ε2_from_800_to_2500_nm": 11}, "ground_state": {"method": "r²SCAN", "program": "dft", "energy_above_hull_meV_per_atom": 40, "magnetic_order": "none"}, "notes_on_the_results": {"notes": ["The free electrons' plasma energy is 7.47 eV (6.2 across c and 9.6 along c). The plasmon is given for light polarised along c, where the crystal conducts best. That polarisation's ε₁ first rises through zero at 2.63 eV, but with an ε₂ of 9.8 that is too damped to count as a plasmon. The lowest zero that is sharp, or has little loss, is the plasmon at 18.15 eV.", "Up to 8 eV, the mean ε₂ of the transitions between bands has local peaks of 13 at 0.9 eV, 13 at 3.0 eV and 7.3 at 6.5 eV. For light polarised along c, the ε₂ of the transitions between bands is already over 1 at 0.3 eV, the lowest energy that is looked at, so no onset is given. A clear window, in which it stays under 1 just above the plasmon, is looked for only where the plasmon lies under 5 eV.", "At 633 nm, by axis, ε is 1.1 + 12i across c and −15 + 4.6i along c. Depending on the polarisation, it reflects 43% across c and 87% along c, a contrast of 44 points.", "Between 0.5 and 5 eV, a small sphere of it in water absorbs with its most prominent peak at 4.72 eV, where its cross-section for each volume is 66 μm² per μm³ and ε is −1.1 + 5.0i for the polarisation that absorbs most. The sphere's plasmon needs ε₁ near −3.5 and a small ε₂.", "From 2.69 eV to 3.94 eV, ε₁ is negative for one polarisation and positive for another, and that is the widest of several such stretches. But to count as hyperbolic it has to be larger in size than ε₂ in both, and no such range is 0.05 eV wide. Within that stretch it comes nearest at 3.09 eV, where ε is 3.0 + 13i across c and −3.0 + 13i along c.", "The remaining notes are on the crystal's structure and ground state.", "Another structure of this formula, one from Alexandria in space group P4/mmm too but with its atoms arranged differently, lies 24 meV per atom below the crystal."]}, "run_times": {"this_property": ["r²SCAN single point with independent-particle optics (4 atoms, 1,008 k-points, 252-point k-mesh for the optics, 56 bands, k·p interpolation between the k-points): 43 s on 4 vCPUs (Intel Xeon)."]}}